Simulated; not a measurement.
{"formula": "ScNbCoRu", "space_group": "F-43m", "property": "Bader charges", "method": {"name": "r²SCAN, with Bader's analysis of the density", "program": "our DFT code", "known_error": "In our tests on over 100 crystals, our DFT code's and VASP's mean charges of an element differed by 0.01 e in the median, and by about 0.3 e at most, in perchlorates, where our DFT code's match a calculation with all the electrons."}, "notes": ["A Bader charge is not an oxidation state: in a salt it's usually smaller, and in an alloy it also counts how the atoms share the space.", "Our own script averages the atoms' charges, and gives any maximum of the density on a bond between two like atoms of a non-metal or metalloid to those atoms.", "Electrons between the atoms, as in an electride, count as an atom's unless the density has a maximum there.", "The remaining notes are on the crystal's structure and ground state.", "r²SCAN puts the magnetic metals Cr, Fe and Co too low in energy beside many of their compounds, so one that has been made can seem unstable, most of all where that element is among its competing phases.", "r²SCAN can give a metal moments that are too large, or that the real one lacks, and can choose the wrong order."], "values": {"mean_charges_e": {"Sc": 1.51, "Nb": 0.93, "Co": -0.78, "Ru": -1.66}, "mean_basin_volumes_Å3": {"Sc": 9.7, "Nb": 15.0, "Co": 15.8, "Ru": 21.7}}, "structure": {"cell": {"a": 6.287}, "sites": [["Sc", "4a", 0, 0, 0], ["Nb", "4b", 0.5, 0.5, 0.5], ["Co", "4c", 0.25, 0.25, 0.25], ["Ru", "4d", 0.75, 0.75, 0.75]], "relaxed_in": "r²SCAN", "starting_structure": "a calculated one from the Alexandria database"}, "ground_state": {"method": "r²SCAN", "program": "our DFT code", "energy_above_hull_meV_per_atom": 42, "magnetic_order": "ferromagnetic"}, "run_times": {"this_property": ["Our DFT code, r²SCAN single point with Bader charges (4 atoms, 3,456 k-points, spin-polarised): 76 s on 4 vCPUs (Intel Xeon)."]}}